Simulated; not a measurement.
{"formula": "Na6PdF8", "space_group": "Fm-3m", "property": "altermagnetism and spin splitting", "method": {"name": "r²SCAN", "program": "dft", "known_error": "Its classing of a given order agreed with a second analysis for all 137 antiferromagnets in our tests, so it is as sure as the calculated order and structure."}, "notes": ["These values belong to the calculated collinear order, which may well not be the real one, and another order would have others.", "The remaining notes are on the crystal's structure and ground state.", "r²SCAN can choose the wrong magnetic order, or give one to a crystal that really has none."], "caution": "The crystal's structure or ground state is in some doubt; see the notes after the results.", "structure": {"cell": {"a": 9.243}, "sites": [["Na", "24d", 0, 0.25, 0.25], ["Pd", "4a", 0, 0, 0], ["F", "8c", 0.25, 0.25, 0.25], ["F", "24e", 0.2347, 0, 0]], "relaxed_in": "r²SCAN", "starting_structure": "a calculated one from the Alexandria database"}, "values": {"is_altermagnet": false, "largest_spin_moment_within_a_sphere_μB": 1.39}, "ground_state": {"method": "r²SCAN", "program": "dft", "energy_above_hull_meV_per_atom": 19, "magnetic_order": "antiferromagnetic"}, "notes_on_the_results": {"notes": ["In the calculated order, spins are opposed in 2/3 of the Pd–Pd pairs at 6.54 Å and in none at 9.24 Å. The real crystal's pattern can be another.", "It isn't an altermagnet, since a translation takes one spin's atoms to the other's, which makes the two spins' bands the same at every k-point. None of the orders that were searched is one.", "The remaining notes are on the crystal's structure and ground state.", "Without a U, the gap in r²SCAN of a compound with moments on an open d shell can be several times too narrow."]}}